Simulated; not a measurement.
{"formula": "CrPSe4", "space_group": "P-1", "property": "magnetic ordering temperature, exchange couplings and magnons", "method": {"name": "r²SCAN+rVV10 fit to collinear orders' energies, with a classical Monte Carlo", "program": "The DFT code and UppASD 6.0.2", "known_error": "On insulators in our tests, it came within a quarter of the measured ordering temperature for 8 of 17, and was mostly too high."}, "notes": ["These values belong to the calculated collinear order, which may well not be the real one, and another order would have others.", "The couplings are from the energies of collinear orders, with the relaxed crystal held. 21 runs were made, in cells of up to 24 atoms. The k-meshes have 32 to 60 points.", "The model leaves out anisotropy, which can hold a collinear order against a small gain.", "The Curie–Weiss temperature is much rougher than an ordering temperature, and can have the wrong sign where couplings compete.", "A coupling's neighbours are the number of such pairs that an atom of its first site has, on average.", "With the same couplings, quantum spins S would have mean-field and Curie–Weiss temperatures (S + 1)/S times as large as these classical ones.", "For Cr, Mn, Fe and Ni, r²SCAN's couplings are about 1.2 to 2.2 times too strong (judging by Alaei et al., arXiv:2504.15764). Classical spins order too low, which partly hides that in the temperature.", "The remaining notes are on the crystal's structure and ground state.", "Without a U, the gap in r²SCAN+rVV10 of a compound with moments on an open d shell can be several times too narrow.", "r²SCAN+rVV10 can choose the wrong magnetic order, or give one to a crystal that really has none."], "caution": "Some of these results are doubtful; see the notes after them.", "structure": {"cell": {"a": 6.192, "b": 6.89, "c": 7.175, "alpha": 86, "beta": 80.29, "gamma": 90.4}, "sites": [["Cr", "2i", 0.2252, 0.3818, 0.1207], ["P", "2i", 0.2956, 0.7202, 0.7795], ["Se", "2i", 0.0574, 0.7393, 0.5904], ["Se", "2i", 0.0705, 0.7279, 0.0613], ["Se", "2i", 0.4212, 0.0869, 0.2505], ["Se", "2i", 0.4576, 0.4286, 0.7814]], "relaxed_in": "r²SCAN+rVV10", "starting_structure": "a calculated one from the Alexandria database"}, "values": {"neel_temperature_K": null, "mean_field_temperature_K": null, "curie_weiss_temperature_K": 150, "model_keeps_the_order": false, "magnon_bandwidth_meV": null, "mean_spins_with_what_they_induce_μB": {"Cr": 3.0}, "chief_couplings": [{"pair": "Cr–Cr", "distance_Å": 3.84, "neighbours": 1, "spins": "parallel", "J_meV": 19.4}, {"pair": "Cr–Cr", "distance_Å": 3.84, "neighbours": 1, "spins": "parallel", "J_meV": 19.1}, {"pair": "Cr–Cr", "distance_Å": 6.02, "neighbours": 1, "spins": "opposed", "J_meV": -0.9}, {"pair": "Cr–Cr", "distance_Å": 6.19, "neighbours": 2, "spins": "parallel", "J_meV": 0.8}, {"pair": "Cr–Cr", "distance_Å": 6.46, "neighbours": 1, "spins": "opposed", "J_meV": 0.6}, {"pair": "Cr–Cr", "distance_Å": 7.16, "neighbours": 1, "spins": "opposed", "J_meV": -0.47}, {"pair": "Cr–Cr", "distance_Å": 7.18, "neighbours": 2, "spins": "opposed", "J_meV": -0.28}]}, "ground_state": {"method": "r²SCAN+rVV10", "program": "dft", "energy_above_hull_meV_per_atom": 51, "magnetic_order": "antiferromagnetic", "kind_of_order_is_decided_in_this_method": false}, "notes_on_the_results": {"notes": ["They are fitted to E = −Σ J e·e over pairs of unit vectors, so a positive J favours parallel spins. There are 10 couplings, out to 7.5 Å, which take in those of longer bonds. Of the couplings, 3 are too small to tell from none, and taken as none. The fit misses the energies by 0.28 meV per spin, where those energies span 40 meV per spin.", "All of one atom's couplings add up to: Cr +41.5 meV. In such a sum each counts as positive where it favours this order. In the model, parallel spins lie 1.3 meV per spin above this order, with the structure held.", "Cooled in UppASD, the model ends in another collinear order, 0.58 meV per spin below this order. That gain is 2.7% of the cooled state's energy. In that state the Cr–Cr pairs at 6.46 Å that are opposed in this order have a mean cosine of +1.00.", "In a classical Monte Carlo (UppASD) the cooled state orders at 53 K, against 165 K in mean field. Since that state isn't the collinear order that was calculated, neither of its temperatures is given as a value.", "The remaining notes are on the crystal's structure and ground state.", "The crystal lies 51 meV per atom above another structure of this formula, one built by analogy in space group C2/m.", "The magnetic order is undecided, since the lowest states are too close to rank with confidence.", "The gap depends on the order: in r²SCAN+rVV10 and on the same k-points, another state, with a net moment of 3.0 μB per formula unit, has a gap that is 0.13 eV narrower."]}, "run_times": {"this_property": ["r²SCAN+rVV10 single point, 21 runs (spin-polarised): from 13 s (12 atoms, 60 k-points) to 27 s (24 atoms, 40 k-points) on 16 vCPUs (AMD EPYC), summing to 6.5 min.", "UppASD, classical Heisenberg Monte Carlo temperature scan with the model's ground state (4 spins and 18 couplings per cell, supercells of some thousands of spins): 26 s on 16 vCPUs (AMD EPYC).", "Together these used 1.8 vCPU-hours."]}}